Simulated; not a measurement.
{"formula": "La3Ge4Si2", "space_group": "C2/m", "property": "Bader charges", "method": {"name": "r²SCAN, with Bader's analysis of the density", "program": "our DFT code", "known_error": "In our tests on over 100 crystals, our DFT code's and VASP's mean charges of an element differed by 0.01 e in the median, and by about 0.3 e at most, in perchlorates, where our DFT code's match a calculation with all the electrons."}, "notes": ["A Bader charge is not an oxidation state: in a salt it's usually smaller, and in an alloy it also counts how the atoms share the space.", "Our own script averages the atoms' charges, and gives any maximum of the density on a bond between two like atoms of a non-metal or metalloid to those atoms.", "Electrons between the atoms, as in an electride, count as an atom's unless the density has a maximum there."], "structure": {"cell": {"a": 11.473, "b": 4.342, "c": 8.531, "beta": 98.88}, "sites": [["La", "2a", 0, 0, 0], ["La", "4i", 0.3357, 0, 0.3358], ["Ge", "4i", 0.0702, 0, 0.3949], ["Ge", "4i", 0.2644, 0, 0.9243], ["Si", "4i", 0.4027, 0, 0.7339]], "relaxed_in": "r²SCAN", "starting_structure": "a calculated one from the Alexandria database"}, "values": {"mean_charges_e": {"La": 1.46, "Ge": -0.79, "Si": -0.6}, "mean_basin_volumes_Å3": {"La": 23.2, "Ge": 23.9, "Si": 22.4}}, "ground_state": {"method": "r²SCAN", "program": "our DFT code", "energy_above_hull_meV_per_atom": 69, "magnetic_order": "none"}, "run_times": {"this_property": ["Our DFT code, r²SCAN single point with Bader charges (9 atoms, 450 k-points): 21 s on 16 vCPUs (AMD EPYC)."]}}